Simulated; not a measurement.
{"formula": "Mg3MnAu6", "space_group": "P2_1/m", "property": "Bader charges", "method": {"name": "r²SCAN, with Bader's analysis of the density", "program": "our DFT code", "known_error": "In our tests on over 100 crystals, our DFT code's and VASP's mean charges of an element differed by 0.01 e in the median, and by about 0.3 e at most, in perchlorates, where our DFT code's match a calculation with all the electrons."}, "notes": ["Sites are numbered by element in the order of the structure's list, and are given only where an element's atoms differ by 0.05 e or more.", "A Bader charge is not an oxidation state: in a salt it's usually smaller, and in an alloy it also counts how the atoms share the space.", "Our own script averages the atoms' charges, and gives any maximum of the density on a bond between two like atoms of a non-metal or metalloid to those atoms.", "Electrons between the atoms, as in an electride, count as an atom's unless the density has a maximum there.", "The values leave out spin–orbit coupling.", "The remaining notes are on the crystal's structure and ground state.", "r²SCAN can give a metal moments that are too large, or that the real one lacks, and can choose the wrong order."], "caution": "The crystal's structure or ground state is in some doubt; see the notes after the results.", "structure": {"cell": {"a": 7.771, "b": 4.711, "c": 10.14, "beta": 111.26}, "sites": [["Mg", "2e", 0.0477, 0.25, 0.3796], ["Mg", "2e", 0.2754, 0.25, 0.9854], ["Mg", "2e", 0.856, 0.25, 0.7819], ["Mn", "2e", 0.4547, 0.25, 0.5796], ["Au", "2e", 0.1539, 0.25, 0.6747], ["Au", "2e", 0.3646, 0.25, 0.2902], ["Au", "2e", 0.5582, 0.25, 0.8659], ["Au", "2e", 0.6677, 0.25, 0.1696], ["Au", "2e", 0.7532, 0.25, 0.4866], ["Au", "2e", 0.9743, 0.25, 0.0789]], "relaxed_in": "r²SCAN", "starting_structure": "a calculated one from the Alexandria database"}, "values": {"mean_charges_e": {"Mg": 1.63, "Mn": 0.94, "Au": -0.97}, "charges_of_unlike_sites_e": {"Au1": -1.08, "Au2": -1.04, "Au3": -0.83, "Au4": -0.54, "Au5": -1.08, "Au6": -1.26}, "mean_basin_volumes_Å3": {"Mg": 5.7, "Mn": 11.7, "Au": 24.0}}, "ground_state": {"method": "r²SCAN", "program": "our DFT code", "energy_above_hull_meV_per_atom": 25, "magnetic_order": "antiferromagnetic", "kind_of_order_is_decided_in_this_method": false}, "notes_on_the_results": {"notes": ["The remaining notes are on the crystal's structure and ground state.", "The magnetic order is undecided, since the lowest states are too close to rank with confidence."]}, "run_times": {"this_property": ["Our DFT code, r²SCAN single point with Bader charges (40 atoms, 140 k-points, spin-polarised): 4.5 min on 16 vCPUs (AMD EPYC)."]}}